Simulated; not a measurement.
{"series": "Ions by the loss of OH from fluorinated alcohols, in the gas", "what_changes": "the fluoroalkyl group", "about": "These values are gathered from the members' own records, and the series may have further members that aren't given here. A pair of members is compared in the methods that have both. The methods disagree on it if two put it in opposite orders, each by more than any stated margin, and it's otherwise too close to tell if one is within that margin. Signs are counted likewise. A percentage is null where the mean size is within the margin. Agreement between methods doesn't show that they're right.", "quantities": [{"quantity": "the threshold at 0 K of dissociative attachment, with the electron on what is lost, in eV"}, {"quantity": "the threshold at 0 K of dissociative ionisation, in eV", "methods_and_checks": ["A threshold is the least energy that an electron has to bring for the parts at rest, with no barrier or resonance calculated, and a negative one means that the step gives out energy. Single points in PySCF, in a triple-zeta basis with diffuse functions (quadruple zeta for CCSD(T)), on ωB97X-D3(BJ) structures, with a shared spin–orbit shift and, unless the value is vertical, zero-point energy. A member may never have been made. Each ion has the lowest form that any start reached. Other isomers weren't searched for, and may lie lower. The check that follows covers only the members that are marked as within it. On 16 measured thresholds of dissociative ionisation (of halomethanes, three hydrides and three carbonyls), ωB97M-V is off by a mean of 0.25 eV (2.1%), which passes the limit of 3% that was set beforehand, as do its trends."], "members": [{"member": "e⁻ + CF3OH → CF3⁺ + OH + 2 e⁻", "note": "It's within the check.", "ωB97M-V": 13.82, "PBE0-D3(BJ)": 13.8, "r²SCAN-D4": 13.73, "B2GP-PLYP-D3(BJ)": 13.81, "CCSD(T)": 13.91}, {"member": "e⁻ + CF3CH2OH → CF3CH2⁺ (rearranged) + OH + 2 e⁻", "note": "CF3CH2⁺ has 1 stretched or broken C–F bond (2.32 Å) and 1 new C–F contact at a bonding distance (1.34 Å). So this value isn't comparable with an intact ion's.", "ωB97M-V": 12.9, "PBE0-D3(BJ)": 12.86, "r²SCAN-D4": 12.79, "B2GP-PLYP-D3(BJ)": 12.91, "CCSD(T)": 13.05}, {"member": "e⁻ + C2F5CH2OH → CF3CF2CH2⁺ (rearranged) + OH + 2 e⁻", "note": "CF3CF2CH2⁺ has 1 stretched or broken C–C bond (2.47 Å) and 1 new C–C contact at a bonding distance (1.57 Å). So this value isn't comparable with an intact ion's.", "ωB97M-V": 12.03, "PBE0-D3(BJ)": 11.95, "r²SCAN-D4": 11.85, "B2GP-PLYP-D3(BJ)": 12.03, "CCSD(T)": 12.18}, {"member": "e⁻ + (CF3)2CHOH → CF3CHCF3⁺ (rearranged) + OH + 2 e⁻", "note": "CF3CHCF3⁺ has 1 stretched or broken C–F bond (2.31 Å) and 1 new C–F contact at a bonding distance (1.34 Å). So this value isn't comparable with an intact ion's.", "ωB97M-V": 13.33, "PBE0-D3(BJ)": 13.26, "r²SCAN-D4": 13.17, "B2GP-PLYP-D3(BJ)": 13.34, "CCSD(T)": 13.48}], "agreement": {"margin": 0.05, "all methods": {"on_each_member's_sign": {"agree": 4, "disagree": 0}, "on_each_pair's_order": {"agree": 6, "disagree": 0}}, "PBE0-D3(BJ) against ωB97M-V": {"on_each_member's_sign": {"agree": 4, "disagree": 0}, "on_each_pair's_order": {"agree": 6, "disagree": 0}, "mean_difference": -0.0525, "mean_absolute_difference_as_percent_of_the_mean_size": 0.4, "mean_absolute_difference_in_changes_between_members_as_percent_of_their_mean_size": 3.6}, "r²SCAN-D4 against ωB97M-V": {"on_each_member's_sign": {"agree": 4, "disagree": 0}, "on_each_pair's_order": {"agree": 6, "disagree": 0}, "mean_difference": -0.135, "mean_absolute_difference_as_percent_of_the_mean_size": 1.0, "mean_absolute_difference_in_changes_between_members_as_percent_of_their_mean_size": 5.5}, "B2GP-PLYP-D3(BJ) against ωB97M-V": {"on_each_member's_sign": {"agree": 4, "disagree": 0}, "on_each_pair's_order": {"agree": 6, "disagree": 0}, "mean_difference": 0.0025, "mean_absolute_difference_as_percent_of_the_mean_size": 0.1, "mean_absolute_difference_in_changes_between_members_as_percent_of_their_mean_size": 1.2}, "CCSD(T) against ωB97M-V": {"on_each_member's_sign": {"agree": 4, "disagree": 0}, "on_each_pair's_order": {"agree": 6, "disagree": 0}, "mean_difference": 0.135, "mean_absolute_difference_as_percent_of_the_mean_size": 1.0, "mean_absolute_difference_in_changes_between_members_as_percent_of_their_mean_size": 3.1}}}, {"quantity": "the threshold at 0 K of dissociative attachment, with the electron on what remains, in eV"}]}